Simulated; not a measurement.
{"property": "binding of a point defect to a dislocation", "host": "SiC", "host_structure": "4H", "dislocation": "basal 30° Shockley partial", "burgers_vector": "1/3⟨1-100⟩, 1.78 Å long", "line": "⟨11-20⟩", "glide_plane": "(0001)", "core": "C core", "form": "glide set, with its core atoms paired along the line", "defect": "W in place of Si", "series": ["Substitutes for Si, and its vacancy, at the basal 30° Shockley partial (C core) in 4H-SiC, by defect", "W in place of Si at the dislocations of 4H-SiC, by dislocation"], "definition": "The defect's energy in the perfect crystal less that at its best place found at the core, each over the same cell without it, so that a positive value means attraction. The defect is defined by the atoms added and removed, and may take any shape. The main value has the Fermi level at the middle of each method's own gap, and on each side the charge that HSE06 makes stable there, among those found. The cores' own bands keep their filling.", "cell": "A periodic cell of 896 atoms, 12.3 Å long along the line, has two straight dislocations of opposite sign, joined by a ribbon of single Shockley stacking fault. Each lies 17 Å from the nearest other, and the cell was strained to cancel its mean stress, except along the line. The two cores are chemically unlike. One dislocation takes the defect.", "method": "Plane-wave PAW DFT in our DFT code, at 0 K, with no vibrations or spin–orbit coupling. Every run has a cutoff of 330 eV (the middle of its fade, and below the program's default for many elements) and Gaussian smearing of 0.01 eV. r²SCAN relaxed the structures, at its own lattice. The values in HSE06 and a dielectric-dependent r²SCAN hybrid (15.1% exact exchange, which is 1/ε∞ in r²SCAN) are single points on those. Each supercell's energy follows our DFT code's search for lower electronic states, magnetic ones included. The reference is a perfect supercell of 896 atoms with the same length along the line. Forces are under 0.02 eV/Å, at the k-point (¼, ¼, ¼). Charged cells have Kumagai and Oba's correction, with r²SCAN's static permittivity (a mean of 10.0), and the two cells are aligned by the potential at the atoms farthest from the cores. A charge counts only where our own test finds its carriers bound to the defect, and not spread through the cell or along a core. A carrier that only a hybrid's own relaxation would trap is missed.", "search": "At the core the learned potential PET-MAD made 68 relaxations, from unlike sites and from random leaps. At each charge of the main search another learned potential relaxed 47 starts. DFT relaxed 19 structures: the lowest of those and some sites picked for their strain or bonding, and at other charges its own lowest and some with a bond opened. The perfect crystal was searched likewise, with 12 in DFT.", "known_errors": "This kind of calculation missed its small check against measurements. In Si, r²SCAN binds neutral O 44% and neutral B 90% more strongly than measured, and neutral Au 53% more weakly, though measurements average over sites. A weaker check of sites, mostly against images of nitride alloys, passed with 9 of 10: in eight cases in GaN, AlN and diamond (four from one experiment) r²SCAN puts the solute on the observed side of the core, as its size alone would, and in GaN it picks the dislocation that gathers more Al, but not the one that gathers more Mg. Binding energies in other hosts, and the charge levels, are unchecked. In 15 repeats, a cell with 1.8 times the atoms changed r²SCAN's binding by 0.025 eV (3%) on average, and by up to 0.08 eV (20%) for a charged dopant in GaAs. In 5, a longer line changed it by 0.016 eV (1%) on average. In 29 random cases, two searches from different seeds, one twice as wide and neither with exchanges of atoms, gave main values within 0.05 eV in 25. For a vacancy and an interstitial in SiC they differed by 0.6 and 0.7 eV (19 and 66%). In 6 cases the energy at some charge differed by over 0.1 eV, so the other charges and the levels are less sure. On 67 bindings in 14 semiconductors, r²SCAN in VASP differed by 0.024 eV (2%) on average, and at most by 0.18 eV (43%), for Cu in InP. That leaves out five in which VASP ended in another spin state, and those in which it gave no value. In 58 tests of r²SCAN, PBEsol and RPBE on small cells, these settings gave forces within 0.5% of those at 600 eV with the default cores.", "charge": {"at_the_core": 0, "in_the_perfect_crystal": 1}, "binding_energy_eV": {"r²SCAN": 1.77, "HSE06": 1.35, "dielectric-dependent r²SCAN hybrid": 1.61}, "agreement": "All find attraction. They span 0.42 eV, or 27% of their mean size.", "by_charge": {"+2": {"r²SCAN at the core": "4 C at 1.91–2.04 Å, 0.0 μB", "r²SCAN in the perfect crystal": "4 C at 1.96 Å, 0.0 μB", "binding_eV": {"r²SCAN": 0.67, "HSE06": 0.67}}, "+1": {"r²SCAN at the core": "4 C at 1.83–2.05 Å, 1.0 μB", "r²SCAN in the perfect crystal": "4 C at 1.98–2.01 Å, 1.0 μB", "binding_eV": {"r²SCAN": 1.48, "HSE06": 1.16}}, "0": {"r²SCAN at the core": "4 C at 1.83–2.06 Å, 0.0 μB", "r²SCAN in the perfect crystal": "4 C at 2.03–2.07 Å, 2.0 μB", "binding_eV": {"r²SCAN": 1.81, "HSE06": 1.47}}, "−1": {"r²SCAN at the core": "4 C at 1.85–2.11 Å, 1.0 μB", "r²SCAN in the perfect crystal": "4 C at 2.03–2.10 Å, 3.0 μB, and metastable, as freeing carriers to a band gains 0.13 eV"}, "−2": {"r²SCAN at the core": "leaves electrons in a band", "r²SCAN in the perfect crystal": "4 C at 2.05–2.26 Å, 0.0 μB, and metastable, as freeing carriers to a band gains 0.75 eV"}}, "charge_levels": {"about": "Transitions between the charges that count, in eV above the perfect crystal's valence edge, so with no shallow, hydrogen-like ones. HSE06 has only the charges that r²SCAN makes stable in or near its gap, at the core or in the crystal. The core's are given only within the window in which the clean core stays neutral, as judged by the clean array's bands and by opening a bond to trap two carriers. Here it's narrowed by a deeper trap, which separate runs found by relaxing a guest's charged form without the guest.", "r²SCAN": {"crystal's_gap": 2.61, "in_the_perfect_crystal": {"+2/+1": 0.76, "+1/0": 1.34}, "window": [0.44, 1.7], "at_the_core": {"+1/0": 1.01}, "binding_eV_with_the_Fermi_level_at_the_window's_ends": [1.15, 1.82]}, "HSE06": {"crystal's_gap": 3.14, "in_the_perfect_crystal": {"+2/+1": 1.03, "+1/0": 1.69, "0/−1": 3.13}, "window": [0.46, 2.39], "at_the_core": {"+2/+1": 0.54, "+1/0": 1.38, "0/−1": 2.03}, "binding_eV_with_the_Fermi_level_at_the_window's_ends": [0.67, 1.83]}}, "by_place": {"about": "r²SCAN's binding at each unlike place that it relaxed, with the charge 0 there and in the perfect crystal. The crystal has hexagonal and cubic sites, and the reference is the lower, so a place of the other sort includes their difference.", "columns": ["x from the core's middle (Å)", "y", "the clean site's volume (% over the crystal's)", "nearest atoms", "binding (eV)"], "rows": [[1.6, 0.3, 1.2, "4 C at 1.83–2.06 Å, with 0 μB, for 2 in the crystal", 1.81], [-1.3, 0.2, -1.4, "4 C at 1.85–2.24 Å, with 0 μB, for 2 in the crystal", 1.79], [1.5, 0.4, 11.6, "4 C at 2.00–2.09 Å, with 0 μB, for 2 in the crystal", 1.15], [-1.6, 0.3, 9.1, "4 C at 2.00–2.10 Å, with 0 μB, for 2 in the crystal", 1.1], [-0.4, 2.7, 6.1, "4 C at 2.00–2.10 Å", 0.78], [-8.5, 7.8, -0.7, "4 C at 2.03–2.07 Å", 0.07, "between the dislocations"], [-4.4, 0.3, -3.1, "4 C at 1.97–2.06 Å", -0.2]]}, "structures_in_r²SCAN": {"about": "Of the main states. Atoms are given in Å from the guest, with z along the line, and at the core y normal to (0001). The crystal's nearest neighbours are 1.89 Å apart. A Löwdin charge depends on its basis, and suits only a comparison of the two places.", "clean_core": {"period_ang": 6.16, "in_6.16_ang_of_line": {"rings_of_3_4_5_or_7_atoms": {"5": 3}, "atoms_without_their_four_usual_neighbours": {"C bonded to 1 C and 3 Si": 2}}, "shortest_and_longest_bonds_ang": {"Si–C": [1.81, 1.98], "C–C": [1.74, 1.74]}, "least_and_greatest_bond_angle_deg": [89, 128]}, "at_the_core": {"ang_from_the_core's_middle": 1.6, "side": "level with its middle", "clean_site's_Voronoi_volume_percent_over_the_crystal's": 1.2, "clean_site's_neighbours": {"C": 4}, "electron's_potential_energy_at_the_clean_site_over_the_far_atoms'_eV": 0.17, "nearest_atoms": "4 C at 1.83–2.06 Å", "ang_off_its_site": 0.11, "host_atoms_that_moved_over_0.3_bonds": 2, "Lowdin_charge_e": 1.24, "moment_added_to_the_cell_muB": 0.0, "atoms": ["W 0.00 0.00 0.00", "C -1.59 -0.84 0.34", "C 0.95 -0.72 -1.57", "C -0.24 1.95 -0.35", "C 0.95 -0.73 1.67", "Si 0.71 2.49 1.25", "Si 2.68 -0.04 1.50", "Si -1.58 -2.68 0.31", "Si 1.01 -2.62 -1.40", "Si 2.68 -0.02 -1.62", "Si -0.06 -0.04 -3.20", "Si -0.03 -0.09 3.20", "Si 0.71 2.51 -1.90", "Si -3.23 -0.05 0.61", "Si -2.09 2.46 -0.61", "Si 1.03 -2.61 1.72", "C -0.22 1.80 2.76", "C 2.52 1.86 1.30"]}, "in_the_perfect_crystal": {"nearest_atoms": "4 C at 1.98–2.01 Å", "ang_off_its_site": 0.08, "host_atoms_that_moved_over_0.3_bonds": 0, "Lowdin_charge_e": 1.18, "moment_added_to_the_cell_muB": 1.0, "guest's_Hirshfeld_moment_muB": 0.67, "charge_correction_eV": 0.08, "atoms": ["W 0.00 0.00 0.00", "C -1.90 -0.56 -0.02", "C 0.99 -0.59 1.62", "C 0.98 -0.61 -1.64", "C -0.01 2.01 0.00", "C 0.02 -3.04 -0.01", "Si -1.79 -2.48 -0.01", "Si 0.93 -2.48 1.56", "Si 0.93 -2.49 -1.58", "Si 0.01 0.08 3.11", "Si -2.70 0.09 1.57", "Si 0.01 0.08 -3.12", "Si -2.71 0.09 -1.59", "Si 2.74 0.08 -1.56", "Si 2.75 0.08 1.55", "Si 1.81 2.60 -0.01", "Si -0.89 2.61 -1.57", "Si -0.90 2.62 1.56"]}}, "run_times": ["r²SCAN relaxation of the host alone in the dipole's cell, with a search for lower electronic states, in our DFT code (896 atoms): 552 s on 32 vCPUs (AMD EPYC).", "a search of a defect's sites and shapes, with the learned potential PET-MAD, 2 runs (896 atoms): 409 to 469 s each on 16 vCPUs (AMD EPYC).", "r²SCAN relaxation of the defect in the dipole's cell, with a search for lower electronic states, in our DFT code, 19 runs (896 atoms): 45 to 297 s each on one H100.", "relaxations with a learned potential, and not DFT, 10 runs (896 atoms): 7 to 19 s each on one shared H100.", "r²SCAN relaxation of the host after the guest has left, in the dipole's cell, with a search for lower electronic states, in our DFT code, 3 runs (896 atoms): 36 to 39 s each on one H100.", "HSE06 single point of the defect in the dipole's cell, with a search for lower electronic states, in our DFT code, 4 runs (896 atoms): 72 to 104 s each on one H100.", "HSE06 single point of the host alone in the dipole's cell, with a search for lower electronic states, in our DFT code (896 atoms): 57 s on one H200.", "r²SCAN relaxation of carriers that the clean core traps, in the dipole's cell, with a search for lower electronic states, in our DFT code, 2 runs (896 atoms): 652 to 792 s each on 32 vCPUs (AMD EPYC).", "HSE06 single point of carriers that the clean core traps, in the dipole's cell, with a search for lower electronic states, in our DFT code (896 atoms): 57 s on one H200.", "dielectric-dependent r²SCAN hybrid single point of the defect in the dipole's cell, with a search for lower electronic states, in our DFT code (896 atoms): 127 s on one H100.", "dielectric-dependent r²SCAN hybrid single point of the host alone in the dipole's cell, with a search for lower electronic states, in our DFT code (896 atoms): 78 s on one H200.", "r²SCAN relaxation of the host alone in the perfect supercell, with a search for lower electronic states, in our DFT code (896 atoms): 455 s on 32 vCPUs (AMD EPYC).", "r²SCAN relaxation of the defect in the perfect supercell, with a search for lower electronic states, in our DFT code, 12 runs (896 atoms): 42 to 209 s each on one H100.", "HSE06 single point of the defect in the perfect supercell, with a search for lower electronic states, in our DFT code, 4 runs (896 atoms): 70 to 134 s each on one H100.", "HSE06 single point of the host alone in the perfect supercell, with a search for lower electronic states, in our DFT code (896 atoms): 61 s on one H200.", "dielectric-dependent r²SCAN hybrid single point of the defect in the perfect supercell, with a search for lower electronic states, in our DFT code (896 atoms): 206 s on one H100.", "dielectric-dependent r²SCAN hybrid single point of the host alone in the perfect supercell, with a search for lower electronic states, in our DFT code (896 atoms): 88 s on one H100."]}